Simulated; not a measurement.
{"formula": "GdMoO4Cl", "space_group": "C2/m", "property": "phonon spectrum", "method": {"name": "harmonic phonons by finite displacements in r²SCAN", "program": "The DFT code for the forces and phonopy 4.13 for the dynamical matrices, with our own scripts for the force constants, their interpolation and the sums", "known_error": "In our tests of r²SCAN on magnetic insulators, mostly with a U, the highest optical frequency at Γ, without any longitudinal shift, was typically 1% from the measured one and at worst 35% (17 crystals), and the entropy, which lacks the spins' part, up to 22% too low (4). Those tests had phonopy's usual interpolation, and not this one, which hasn't been tested against measurement. It's least sure for the softest sound waves, which it can make too stiff or too soft, and so for the displacements, above all in layers, chains or molecules."}, "notes": ["The force constants are from frozen waves at 6 distinct wavevectors, on a superlattice that is at least 12 Å across. One further wave was calculated apart, and the interpolation doesn't use it.", "The LO–TO splitting is from Born charges and ε∞ found by perturbation theory with PBEsol+U, on the crystal as relaxed in PBEsol+U, with a U of 4.38 eV on Mo, so the longitudinal modes and the highest frequency are less sure than the rest.", "The optical frequencies at Γ are without the shift of the longitudinal modes.", "The sums over the modes are given whether or not the crystal survives to each temperature, and leave out anharmonicity, thermal expansion and the spins' part.", "An instability between the calculated wavevectors could be missed, as could a weak one to a uniform strain.", "The Debye temperature is that of a Debye spectrum with the same mean frequency, and can lie far from the usual one, which rests on the sound waves.", "Wavevectors q are in the reciprocal axes of the conventional cell.", "The remaining notes are on the crystal's structure and ground state.", "In a wide-gap oxide of Ti, V, Nb, Ta, Mo or W, the gap in r²SCAN is typically 0 to 15% below the measured edge of absorption, by our tests.", "r²SCAN can choose the wrong magnetic order, or give one to a crystal that really has none."], "caution": "The crystal's structure or ground state is in some doubt; see the notes after the results.", "structure": {"cell": {"a": 10.321, "b": 7.327, "c": 6.891, "beta": 107.05}, "sites": [["Gd", "4i", 0.2225, 0, 0.113], ["Mo", "4i", 0.3627, 0, 0.7324], ["O", "4i", 0.2951, 0, 0.4693], ["O", "4i", 0.4602, 0, 0.203], ["O", "8j", 0.1978, 0.3124, 0.1526], ["Cl", "4i", 0.0105, 0, 0.7632]], "relaxed_in": "r²SCAN", "starting_structure": "a calculated one from the Materials Project"}, "values": {"has_imaginary_modes": false, "highest_frequency_cm-1": 993, "optical_frequencies_at_gamma_cm-1": [53, 71, 83, 88, 101, 109, 117, 123, 131, 141, 152, 158, 174, 175, 179, 209, 215, 216, 216, 225, 230, 269, 286, 292, 306, 322, 329, 335, 353, 392, 396, 765, 810, 818, 832, 862, 902, 957, 963], "highest_longitudinal_frequency_at_gamma_cm-1": 990, "frequencies_at_zone_boundary_cm-1": {"q = (0, 0, 1/2)": [32, 53, 54, 70, 76, 82, 90, 106, 111, 114, 132, 148, 151, 154, 164, 164, 171, 175, 190, 211, 220, 223, 230, 236, 281, 282, 307, 314, 314, 331, 343, 349, 392, 405, 766, 808, 825, 833, 856, 946, 967, 993], "q = (1, 0, 0)": [33, 42, 58, 61, 71, 82, 94, 102, 108, 118, 139, 140, 149, 151, 152, 166, 178, 195, 210, 213, 214, 232, 233, 235, 274, 283, 284, 307, 313, 331, 331, 354, 381, 423, 765, 810, 850, 855, 872, 931, 958, 960], "q = (1/2, 1/2, 0)": [49, 51, 65, 75, 81, 95, 101, 106, 114, 121, 130, 137, 149, 154, 165, 166, 176, 180, 194, 205, 217, 236, 238, 240, 288, 288, 294, 296, 315, 319, 342, 353, 384, 401, 800, 822, 835, 846, 859, 940, 960, 962], "q = (1, 0, 1/2)": [51, 53, 71, 73, 91, 92, 98, 100, 118, 118, 129, 141, 148, 157, 165, 177, 178, 183, 198, 211, 211, 218, 222, 236, 281, 294, 299, 307, 312, 312, 353, 360, 381, 408, 766, 807, 808, 848, 912, 917, 959, 975], "q = (1/2, 1/2, 1/2)": [60, 70, 78, 80, 90, 94, 102, 102, 120, 125, 126, 143, 152, 160, 160, 174, 176, 180, 196, 198, 208, 217, 236, 237, 287, 290, 301, 304, 320, 327, 346, 355, 381, 394, 790, 793, 825, 847, 894, 922, 961, 977]}, "dispersion_cm-1": {"(ζ, 0, 0)": {"ζ = 0": [0, 0, 0, 53, 71, 83, 88, 101, 109, 117, 123, 131, 141, 158, 174, 175, 177, 189, 209, 216, 216, 225, 231, 246, 269, 292, 292, 306, 322, 329, 339, 353, 392, 396, 765, 810, 832, 845, 862, 947, 963, 974], "ζ = 1/2*": [21, 40, 58, 72, 72, 84, 91, 99, 104, 117, 128, 138, 144, 145, 159, 175, 185, 187, 189, 213, 223, 229, 232, 249, 271, 288, 288, 311, 316, 329, 336, 354, 383, 411, 765, 810, 838, 855, 862, 945, 960, 965], "ζ = 1": [33, 42, 58, 61, 71, 82, 94, 102, 108, 118, 139, 140, 149, 151, 152, 166, 178, 195, 210, 213, 214, 232, 233, 235, 274, 283, 284, 307, 313, 331, 331, 354, 381, 423, 765, 810, 850, 855, 872, 931, 958, 960]}, "(0, ζ, 0)": {"ζ = 0": [0, 0, 0, 53, 74, 83, 88, 101, 109, 117, 124, 131, 152, 158, 167, 174, 175, 179, 209, 215, 216, 216, 231, 244, 273, 286, 292, 306, 322, 329, 335, 353, 392, 396, 810, 818, 832, 862, 876, 902, 957, 963], "ζ = 1/2*": [30, 36, 68, 71, 82, 94, 100, 106, 114, 122, 131, 136, 153, 156, 161, 171, 177, 187, 202, 202, 218, 227, 234, 240, 282, 288, 289, 301, 316, 326, 335, 354, 385, 403, 797, 824, 834, 857, 879, 918, 956, 961], "ζ = 1": [33, 42, 58, 61, 71, 82, 94, 102, 108, 118, 139, 140, 149, 151, 152, 166, 178, 195, 210, 213, 214, 232, 233, 235, 274, 283, 284, 307, 313, 331, 331, 354, 381, 423, 765, 810, 850, 855, 872, 931, 958, 960]}, "(0, 0, ζ)": {"ζ = 0": [0, 0, 0, 53, 71, 83, 88, 101, 109, 117, 123, 139, 141, 152, 158, 174, 175, 201, 209, 215, 216, 225, 231, 241, 269, 292, 292, 306, 322, 329, 336, 353, 392, 407, 765, 810, 825, 832, 862, 950, 963, 990], "ζ = 1/4*": [20, 32, 54, 61, 70, 80, 92, 98, 107, 112, 130, 148, 148, 152, 160, 166, 173, 189, 201, 210, 218, 226, 229, 239, 272, 293, 297, 315, 318, 331, 333, 353, 391, 406, 765, 809, 825, 832, 859, 948, 965, 991], "ζ = 1/2": [32, 53, 54, 70, 76, 82, 90, 106, 111, 114, 132, 148, 151, 154, 164, 164, 171, 175, 190, 211, 220, 223, 230, 236, 281, 282, 307, 314, 314, 331, 343, 349, 392, 405, 766, 808, 825, 833, 856, 946, 967, 993]}}, "density_of_states": {"bin_width_cm-1": 50, "percent_of_modes": [2, 14, 14, 14, 12, 7, 10, 6, 1, 0, 0, 0, 0, 0, 0, 2, 6, 3, 2, 5]}, "mean_frequency_cm-1": 327, "mean_frequency_by_element_cm-1": {"Gd": 124, "Mo": 303, "O": 425, "Cl": 160}, "debye_temperature_of_the_mean_frequency_K": 627, "widest_gap_cm-1": 342, "branch_groups": [{"branches": 24, "range_cm-1": [0, 250], "kinetic_energy_percent": {"O": 34, "Gd": 25, "Cl": 24, "Mo": 17}}, {"branches": 8, "range_cm-1": [268, 361], "kinetic_energy_percent": {"O": 90}}, {"branches": 2, "range_cm-1": [380, 423], "kinetic_energy_percent": {"O": 84, "Mo": 13}}, {"branches": 8, "range_cm-1": [765, 993], "kinetic_energy_percent": {"O": 85, "Mo": 15}}], "zero_point_energy_meV_per_atom": 60.8, "vibrational_free_energy_meV_per_atom": {"50 K": 60, "100 K": 57, "200 K": 43, "298 K": 21, "600 K": -85, "1000 K": -280}, "vibrational_entropy_J_per_K_mol_atoms": {"50 K": 2.7, "100 K": 8.3, "200 K": 18.2, "298 K": 25.6, "600 K": 40.7, "1000 K": 52.8}, "isochoric_heat_capacity_J_per_K_mol_atoms": {"50 K": 5.2, "100 K": 11.3, "200 K": 17.1, "298 K": 19.7, "600 K": 23.1, "1000 K": 24.2}, "isochoric_specific_heat_at_298_K_J_per_g_K": 0.392, "mean_on_site_force_constant_N_per_m": {"Gd": 177, "Mo": 969, "O": 256, "Cl": 65}, "rms_displacement_along_one_axis_at_298_K_Å": {"Gd": 0.086, "Mo": 0.086, "O": 0.125, "Cl": 0.141}, "rms_displacement_along_one_axis_at_0_K_Å": {"Gd": 0.033, "Mo": 0.035, "O": 0.066, "Cl": 0.063}, "rms_displacement_by_axis_at_298_K_Å": {"Gd": {"a": 0.084, "b": 0.089, "c": 0.084}, "Mo": {"a": 0.08, "b": 0.098, "c": 0.077}, "O": {"a": 0.117, "b": 0.137, "c": 0.119}, "Cl": {"a": 0.098, "b": 0.199, "c": 0.102}}}, "ground_state": {"method": "r²SCAN", "program": "dft", "energy_above_hull_meV_per_atom": 0, "magnetic_order": "antiferromagnetic", "kind_of_order_is_decided_in_this_method": false}, "notes_on_the_results": {"notes": ["For the interpolation, each force constant, apart from the dipoles' part, which is summed by Ewald's method, is shared among its pair's periodic images, with weights that fall as the seventh power of their distance, and the shares are then adjusted to meet Born and Huang's conditions of rotational invariance and zero stress. That leaves the modes at the superlattice's own wavevectors as they were calculated.", "Calculated apart, the lowest mode is 14 cm⁻¹ at q = (1/3, 0, 0), where the interpolation gives 15.", "The zone's boundary is listed only where a wave doubles the cell. The softest mode there has 42% of its kinetic energy on Gd, 22% on Mo, 21% on Cl and 15% on O, and moves the atoms mostly along b. Cl moves furthest.", "The forces are those of its calculated antiferromagnetic order at 0 K.", "The dispersion's lines are in the reciprocal axes of the conventional cell, and run from Γ up to the wave that doubles the primitive cell. A point with * is interpolated, which is least sure for the lowest branches, and can make a real mode imaginary, or an imaginary one real. At ζ = 0 the longitudinal modes have their shift for that direction.", "The remaining notes are on the crystal's structure and ground state.", "The magnetic order is undecided, since the lowest states are too close to rank with confidence.", "The gap depends on the order: in r²SCAN and on the same k-points, another state, with a net moment of 7.0 μB per formula unit, has a gap that is 0.07 eV narrower."]}, "run_times": {"this_property": ["r²SCAN single point (14 atoms, 72 k-points, spin-polarised): 66 s on 4 vCPUs (AMD EPYC).", "r²SCAN single point, 121 runs (spin-polarised): from 15 s (14 atoms, 72 k-points) to 8.5 min (84 atoms, 18 k-points) on 16 vCPUs, summing to 1.9 h.", "PBEsol+U single point (14 atoms, 48 k-points, spin-polarised): 22 s on 4 vCPUs (AMD EPYC).", "PBEsol+U single point (14 atoms, 180 k-points, spin-polarised): 15 s on 16 vCPUs (AMD EPYC).", "PBEsol+U relaxation (14 atoms, 48 k-points, spin-polarised, 7 steps): 15 s on 16 vCPUs (AMD EPYC).", "PBEsol+U single point with band energies, 3 runs (14 atoms, 180 k-points, spin-polarised): from 23 s (bands at 15 k-points) to 34 s (bands at 107 k-points) on 16 vCPUs (AMD EPYC), summing to 84 s.", "PBEsol+U DFPT permittivity and Born charges with their ground state (14 atoms, 75 k-points, further k-points of its own for the field's response, spin-polarised): 36 s on 16 vCPUs (AMD EPYC).", "phonopy, phonon spectrum and thermal properties from given force constants (14 atoms): 4 s on 4 vCPUs (AMD EPYC).", "phonopy, phonon spectrum and thermal properties from given force constants (14 atoms): 25 s on 1 vCPU (Intel Xeon).", "phonopy, phonon density of states from given force constants (14 atoms): 8 s on 1 vCPU (Intel Xeon).", "phonopy, phonon dispersion from given force constants (14 atoms): 1 s on 1 vCPU (Intel Xeon).", "Together these used 31 vCPU-hours."]}}